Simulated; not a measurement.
{"formula": "Zn2SiO4", "space_group": "Pnma", "property": "vacancy", "of": {"defect": "Si vacancy", "charge": 0}, "method": {"name": "r²SCAN supercell, relaxed in a fixed cell", "program": "dft", "known_error": "In 25 pure metals the vacancy's energy was 0.3 eV from the measured one on average and up to 1.1 eV off, and five vacancies other than O's in compounds with a gap were 0.2 to 1.1 eV too low; no alloy or metallic compound was checked, and of magnetic compounds only two oxides, whose O vacancies were 0.3 and 0.9 eV too high."}, "notes": ["It is in a supercell of 112 atoms that repeats every 12.1 Å.", "In the compound the chemical potential of Si is at most its element's, and wherever it is lower, the vacancy costs less by as much.", "Only the neutral defect was calculated, though in a crystal with a gap a charged one may cost less.", "The remaining notes are on the crystal's structure and ground state.", "The measured crystal that matches it was made under high pressure, and may be only metastable at normal pressure.", "A real form can lie above another if it is made at high pressure or temperature. DFT can also misrank two forms, as r²SCAN puts rutile above anatase, and hcp Co above bcc.", "The gap in r²SCAN is typically 20 to 30% too narrow, by our tests."], "caution": "Some of these results are doubtful; see the notes after them.", "values": {"formation_energy_with_its_atom_put_in_its_element_eV": 13.59, "element_as": "Si (space group Fd-3m)", "change_of_net_moment_muB": 0.0}, "structure": {"cell": {"a": 10.279, "b": 6.657, "c": 5.064}, "sites": [["Zn", "8d", 0.156, 0.0004, 0.1755], ["Si", "4c", 0.4079, 0.25, 0.1767], ["O", "4c", 0.0606, 0.25, 0.2383], ["O", "4c", 0.3878, 0.25, 0.8567], ["O", "8d", 0.1629, 0.5497, 0.795]], "relaxed_in": "r²SCAN", "starting_structure": "a measured one from the Crystallography Open Database"}, "ground_state": {"method": "r²SCAN", "program": "dft", "energy_above_hull_meV_per_atom": 14, "magnetic_order": "none"}, "notes_on_the_results": {"notes": ["With no atom moved, it would take 17.61 eV in a run without spin, and perhaps far less with spin.", "Relaxing moves the nearest atoms: 4 O by 0.04 to 0.14 Å inwards. That counts only the distance from the site, and the whole move is up to 0.84 Å. The distances that shorten by 0.4 Å or more, to under 3.6 Å, are 2 O–O from 2.69 to 1.50 Å, 4 O–Zn from 3.57 to 2.93 Å, 4 O–Zn from 4.03 to 3.17 Å and 2 O–O from 3.61 to 3.18 Å.", "The crystal's gap in r²SCAN is 3.37 eV, and the vacancy leaves 2.0 electrons in it, about 0.4 eV above the valence band, and 4.0 electrons in it, about 1.0 eV above the valence band. Further filled levels lie up to about 0.1 eV above the valence band.", "A learned potential (PET-OMat) gave DFT its first guess. It also pushed the atoms around this vacancy to look for other minima, and the lowest that it reached in that way led DFT to the same energy as another starting structure. From the undistorted crystal, DFT reached the same energy. Six further starting structures for DFT had a new bond or two between the vacancy's anions. Those gave no clearly lower form. Also relaxed: the same site from a starting structure with bonded anions, 0.14 eV higher (its largest move is O's 1.34 Å, its shortest new contact is O–O at 1.41 Å and its highest filled level lies about 1.0 eV above the valence band); the same site from a starting structure with bonded anions, 0.24 eV higher (its largest move is O's 1.80 Å, its shortest new contact is O–O at 1.48 Å and its highest filled level lies about 1.3 eV above the valence band); the same site from a starting structure with bonded anions, 0.37 eV higher (its largest move is O's 1.35 Å, its shortest new contact is O–O at 1.41 Å and its highest filled level lies about 1.1 eV above the valence band).", "The remaining notes are on the crystal's structure and ground state.", "The crystal lies 14 meV per atom above another structure of this formula, a measured one (COD 9007627) in space group R-3."]}, "run_times": {"this_property": ["The learned potential PET-OMat, relaxations of a supercell with a vacancy (111 atoms, 1 defect position): 3.5 min on 16 vCPUs (AMD EPYC).", "r²SCAN relaxation in a fixed cell, 10 runs (4 k-points): from 31 s (112 atoms, 5 steps) to 1.9 min (111 atoms, 15 steps) on 16 vCPUs (AMD EPYC), summing to 12 min.", "r²SCAN single point, 21 runs (111 atoms): from 34 s (4 k-points) to 72 s (16 k-points) on 16 vCPUs, summing to 16 min.", "r²SCAN single point, 2 runs (28 atoms): 10 s (16 k-points) and 17 s (64 k-points) on 4 vCPUs (AMD EPYC).", "Together these used 8.5 vCPU-hours.", "Its runs, timed or not, include those on the perfect crystal, but not any shared ones behind its element's energy."]}}